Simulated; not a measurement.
{"formula": "LaNiSn2", "space_group": "Cmcm", "property": "orbital make-up of the electronic states", "method": {"name": "r²SCAN, with Löwdin's projections of the states", "program": "our DFT code", "known_error": "In our tests on 61 crystals, our DFT code and VASP agreed within 0.05 eV on a centre and 1 point on a share nine times in ten, but another choice of orbitals often changes a share by 10 to 60% of itself, and typically moves a centre by 0.1 eV, or by 0.3 for an early metal's d and 0.7 for a metal's p."}, "notes": ["Our DFT code projects the states on free atoms' orbitals, made orthogonal by Löwdin's method, and our own script averages over energy, so counts and shares are approximate.", "A shell's centre is the mean energy of the middle 80% of its filled states, over all its element's atoms, and its marks are the means around their 10% and 90% points. Its count includes its share of the bonds, so a formally empty shell has one too.", "Energies are from the Fermi level, and states are counted down to −12 eV, or −17 for La 5d, Sn 5s and Sn 5p. A shell may have gaps between its marks, so its centre is a mean and needn't be a level. Weight in a distant band can pull a mark far out, and the centre too.", "Densities of states are of both spins, and are converged to about 5%, except beside narrow peaks and in dips. Those at the Fermi level are averaged over about 0.1 eV, so beside a steep edge they take in its tail.", "The rest of the states lies in shells that aren't named, such as most elements' outer s, or in no orbital, as between the atoms. Most metals' empty p shells aren't projected on, so their neighbours' counts and shares take in part of that weight.", "The d shell of La is wide enough to take in part of the neighbours' states, so its weight in the filled states and at the Fermi level can be too high.", "The f shell of La is empty in the free atom, so its count is mixed in from other states, and its weight in the filled states and at the Fermi level depends much on the projection.", "These states are calculated without spin–orbit coupling, which would split Sn 5p."], "values": {"filled_shells": {"La 5d": {"electrons_per_atom": 2.2, "centre_eV": -2.29, "lower_mark_eV": -7.1, "upper_mark_eV": -0.4}, "La 4f": {"electrons_per_atom": 0.2, "centre_eV": -1.52, "lower_mark_eV": -4.6, "upper_mark_eV": -0.2}, "Ni 3d": {"electrons_per_atom": 8.9, "centre_eV": -1.91, "lower_mark_eV": -3.0, "upper_mark_eV": -1.0}, "Sn 5s": {"electrons_per_atom": 1.4, "centre_eV": -7.75, "lower_mark_eV": -9.6, "upper_mark_eV": -3.9}, "Sn 5p": {"electrons_per_atom": 2.8, "centre_eV": -2.88, "lower_mark_eV": -6.4, "upper_mark_eV": -0.8}}, "states_at_the_fermi_level_per_eV_per_atom": 0.47, "mean_states_per_eV_per_atom_in_ranges_from_the_fermi_level": {"−1.5 to 0 eV": 0.77, "−0.3 to 0 eV": 0.47, "0 to 0.3 eV": 0.42, "0 to 1.5 eV": 0.49}, "shares_at_the_fermi_level_percent": {"La 5d": 31, "Ni 3d": 30, "Sn 5p": 26, "La 4f": 5, "Sn 5s": 4, "the rest": 5}, "states_at_the_fermi_level_per_eV_per_atom_of_its_element": {"La 5d": 0.58, "La 4f": 0.091, "Ni 3d": 0.56, "Sn 5s": 0.036, "Sn 5p": 0.25}}, "structure": {"cell": {"a": 4.53, "b": 18.29, "c": 4.549}, "sites": [["La", "4c", 0, 0.1097, 0.25], ["Ni", "4c", 0, 0.3172, 0.25], ["Sn", "4c", 0, 0.453, 0.25], ["Sn", "4c", 0, 0.7496, 0.25]], "relaxed_in": "r²SCAN", "starting_structure": "a calculated one from the Materials Project"}, "ground_state": {"method": "r²SCAN", "program": "our DFT code", "energy_above_hull_meV_per_atom": 0, "magnetic_order": "none"}, "notes_on_the_results": {"notes": ["Within 1.5 eV of the Fermi level the density of states, per eV and atom and averaged over about 0.1 eV, is highest (1.56) at the lower end of that range. Within 1.5 eV of the Fermi level it is lowest (0.28) at +0.65 eV."]}, "run_times": {"this_property": ["Our DFT code, r²SCAN single point with density of states (8 atoms, 8×8×8 k-mesh, 15×15×15 k-mesh for the density of states): 32 s on 16 vCPUs (AMD EPYC)."]}}